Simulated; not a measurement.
{"series": "Selective deposition: each precursor, with no inhibitor, on two surfaces. The first is bare Cu(111), and the second is amorphous Ta₂O₅ with 4.7 OH per nm²", "what_changes": "the precursor", "about": "These values are gathered from the members' own records, and the series may have further members that aren't given here. A pair of members is compared in the methods that have both. The methods disagree on it if two put it in opposite orders, each by more than any stated margin, and it's otherwise too close to tell if one is within that margin. Signs are counted likewise. A percentage is null where the mean size is within the margin. Agreement between methods doesn't show that they're right.", "quantities": [{"quantity": "log₁₀ of the precursor's uptake on the first surface over that on the second, at 250 °C"}, {"quantity": "the precursor's binding energy on the first clean surface less that on the second, in eV, which is negative where the first binds it more strongly", "methods_and_checks": ["Plane-wave PAW DFT, on periodic slabs. Learned potentials quenched any glass and proposed the poses and paths, and r²SCAN+rVV10 refined the lowest, so it gives the structures, bond lengths and charges. The other functionals' energies are single points on those structures, with hybrids only where the slab has a gap. A lower pose or path may exist, and only a few sorts of first reaction were searched. This method's transition states missed our check against measurements: r²SCAN+rVV10 put 18 of 19, mostly of small molecules on silicon and metals, lower against the gas than experiments do, and was off by 0.38 eV on average (76% of their mean size, or 3.7 decades in a rate at 250 °C), and rev-vdW-DF2 by 0.30 eV (59%). A second check judged r²SCAN+rVV10's mean errors by pass marks that we fixed beforehand. Its measurements are mostly of small molecules, and its desorptions mostly of weakly bound ones, near 200 K. The 55 free-energy barriers to desorption from metals were 22% off, mostly too high, which passes, but is no better than guessing one value for all (rev-vdW-DF2 was 30% off, mostly too low, and misses). Without Au and Ag r²SCAN+rVV10's error is 32%, which would miss. The 31 on bare oxides and graphite were 18% off, which passes (rev-vdW-DF2 was 29% off, and misses). The 20 prefactors of desorption were 1.5 decades off, mostly too high, which only just passes, but is no better than guessing one value for all. The 16 free-energy barriers to a first reaction on metals were 26% off, mostly too low, which misses (rev-vdW-DF2 was 26% off, mostly too low, and misses). The 14 free-energy barriers to a layer's decomposition on metals were 51% off, mostly too high, which misses, and is no better than guessing one value for all (rev-vdW-DF2 was 50% off, and misses). The worst was four times too high, in a perfect layer that left its fragments no free site, and 3 more layers gave no value. The 10 chances that a precursor reacts at a collision were 4.2 decades off, too high in 8, which misses, and is no better than guessing one value for all (rev-vdW-DF2 was 4.0 decades off, too high in 8, and misses). About half of those references are our estimates from the dose that saturates a face, whereas the calculation is for its best site. The 12 chances that H₂ or CH₄ reacts at a collision with a metal were 1.6 decades off, too high in 12, which passes (rev-vdW-DF2 was 1.0 decades off, too high in 10, and passes). The 43 full layers' densities were 27% off, which misses. On metals the outcome was right for 42 of 43 molecules that react on heating, and 18 of 27 that leave whole, which misses. Another 5 of its slowest cases hadn't ended. No rate was checked for a precursor of Mo, Ru or Hf, on a native oxide, or for any precursor on a layer. These are calculated steps on ideal slabs, and no forecast of whether or where a film grows, even where the methods agree. A rule that we built on such steps called 22 of 50 published cases of selective deposition rightly (44%), where always saying “no selectivity” gets 25."], "members": [{"member": "Hf(MeCp)₂Me(OMe) [methoxo(methyl)bis(methylcyclopentadienyl)hafnium]", "note": "Its binding on Ta₂O₅ has these doubts. The bound molecule has a bond far longer than in the gas (Hf–O, by 21%), so it's only loosely called whole.", "r²SCAN+rVV10": 0.77, "rev-vdW-DF2": 0.78, "optB88-vdW": 0.98}, {"member": "Hf(MeCp)₂Me₂ [dimethylbis(methylcyclopentadienyl)hafnium]", "r²SCAN+rVV10": 0.31, "rev-vdW-DF2": 0.37, "optB88-vdW": 0.57}, {"member": "Hf(NEtMe)₄ [tetrakis(ethylmethylamido)hafnium]", "note": "Its binding on Ta₂O₅ has these doubts. The bound molecule comes within 2.7 Å of its periodic image, so its energy includes that contact.", "r²SCAN+rVV10": 0.19, "rev-vdW-DF2": 0.45, "optB88-vdW": 0.69}, {"member": "Hf(OiPr)₄ [tetraisopropoxohafnium]", "note": "Its binding on Ta₂O₅ has these doubts. The bound molecule has a bond far longer than in the gas (Hf–O, by 21%), so it's only loosely called whole.", "r²SCAN+rVV10": 1.01, "rev-vdW-DF2": 0.98, "optB88-vdW": 1.29}, {"member": "Hf(OtBu)₄ [tetrakis(tert-butoxo)hafnium]", "note": "Its binding on Ta₂O₅ has these doubts. The bound molecule comes within 2.8 Å of its periodic image, so its energy includes that contact.", "r²SCAN+rVV10": 0.8, "rev-vdW-DF2": 1.15, "optB88-vdW": 1.39}, {"member": "HfCl₄ [hafnium tetrachloride]", "r²SCAN+rVV10": 0.97, "rev-vdW-DF2": 1.12, "optB88-vdW": 1.32}, {"member": "HfCp(NMe₂)₃ [(cyclopentadienyl)tris(dimethylamido)hafnium]", "note": "Its binding on Cu(111) has these doubts. The bound molecule comes within 2.3 Å of its periodic image, so its energy includes that contact.", "r²SCAN+rVV10": 0.68, "rev-vdW-DF2": 0.89, "optB88-vdW": 1.03}, {"member": "HfCp(OMe)₃ [(cyclopentadienyl)trimethoxohafnium]", "note": "Its binding on Ta₂O₅ has these doubts. The face has rearranged under the bound molecule, in that 2 of its Ta–O bonds parted. The binding includes that, and no barrier to it was searched for.", "r²SCAN+rVV10": 1.04, "rev-vdW-DF2": 1.0, "optB88-vdW": 1.14}, {"member": "HfCpCl₃ [trichloro(cyclopentadienyl)hafnium]", "note": "Its binding on Ta₂O₅ has these doubts. One of the face's protons moved to, or well towards, another atom under the bound molecule. The binding includes that, and no barrier to it was searched for.", "r²SCAN+rVV10": 0.89, "rev-vdW-DF2": 1.15, "optB88-vdW": 1.29}, {"member": "HfCp₂Cl₂ [dichlorobis(cyclopentadienyl)hafnium]", "r²SCAN+rVV10": 0.47, "rev-vdW-DF2": 0.52, "optB88-vdW": 0.65}, {"member": "HfCp₂Me₂ [bis(cyclopentadienyl)dimethylhafnium]", "r²SCAN+rVV10": 0.46, "rev-vdW-DF2": 0.46, "optB88-vdW": 0.62}]}]}